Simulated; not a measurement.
{"formula": "KTl2F7", "space_group": "Cmmm", "property": "spin–orbit splittings at the band edges", "method": {"name": "r²SCAN with spin–orbit coupling", "program": "dft", "known_error": "In our tests on 11 semiconductors with no atom heavier than tellurium, r²SCAN's split-off energies were typically 5% under the measured ones (in Carrier and Wei, arXiv:cond-mat/0403409), while its gaps are usually too narrow, and its spin splittings have had only one test against measurement (Sakano et al., arXiv:1205.3005)."}, "notes": ["The bands, and so the gap, were made self-consistent with spin–orbit coupling, with no atom moved.", "The crystal has an inversion, which with time reversal keeps every level twofold, so no band's spins are split.", "Coordinates of k are in the reciprocal axes of the conventional cell.", "The remaining notes are on the crystal's structure and ground state.", "The gap of a halide in r²SCAN is typically 25 to 35% too narrow, by our tests."], "values": {"r²SCAN_gap_without_the_coupling_eV": 2.74, "r²SCAN_gap_with_the_coupling_eV": 2.72, "valence_top_at": "zone-boundary point k = (0.5, 0.5, 0.5)", "conduction_bottom_at": "Γ", "valence_spin_splitting_meV": 0, "valence_spin_splitting_coefficient_α_eV_Å": 0, "conduction_spin_splitting_meV": 0, "conduction_spin_splitting_coefficient_α_eV_Å": 0}, "structure": {"cell": {"a": 6.886, "b": 11.103, "c": 4.312}, "sites": [["K", "2a", 0, 0, 0], ["Tl", "4j", 0, 0.3044, 0.5], ["F", "2c", 0.5, 0, 0.5], ["F", "4i", 0, 0.2791, 0], ["F", "8q", 0.1893, 0.1393, 0.5]], "relaxed_in": "r²SCAN", "starting_structure": "a calculated one from the Alexandria database"}, "ground_state": {"method": "r²SCAN", "program": "dft", "energy_above_hull_meV_per_atom": 26, "magnetic_order": "none"}, "notes_on_the_results": {"notes": ["Without the coupling, neither edge is a threefold level that lies clear of the other bands, so no split-off energy is given.", "The remaining notes are on the crystal's structure and ground state.", "The crystal lies 26 meV per atom above another structure of this formula, one built by analogy with a form of KTb₂F₇, in space group C2/m."]}, "run_times": {"this_property": ["r²SCAN+SOC single point with band energies (10 atoms, 60 k-points, with a search for the band edges over many further k-points): 7 s on 16 vCPUs (Intel Xeon)."]}}